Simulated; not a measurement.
{"formula": "Nb4Co2In5", "space_group": "P2/m", "property": "plasma frequency and Fermi velocity", "method": {"name": "r²SCAN", "program": "The DFT code and BoltzTraP2 26.3.1", "known_error": "In our tests on 28 metals, its plasma frequencies missed the measured ones by 13% in the median and were mostly too high, most of all in the magnets Fe and FeSn, at 1.7 and 2.6 times the measured."}, "notes": ["BoltzTraP2 interpolated the bands from 2746 irreducible k-points. The sums over the Fermi surface are at 300 K, without spin–orbit coupling. The plasma frequency is Drude's, unscreened. All electrons are taken to have one mean free path λ, which isn't calculated. Correlations that make electrons heavier are left out.", "These are the figures of the magnetic order that is given, and can change much with that order.", "The remaining notes are on the crystal's structure and ground state.", "r²SCAN puts the magnetic metals Cr, Fe and Co too low in energy beside many of their compounds, so one that has been made can seem unstable, most of all where that element is among its competing phases.", "r²SCAN can give a metal moments that are too large, or that the real one lacks, and can choose the wrong order."], "values": {"plasma_frequency_eV": 1.89, "rms_fermi_velocity_1e5_m_per_s": 2.78, "resistivity_times_mean_free_path_1e-16_ohm_m2": 45.9, "lowest_plasma_frequency_eV": 1.75, "highest_plasma_frequency_eV": 2.12, "resistivity_times_mean_free_path_along_best_axis_1e-16_ohm_m2": 35.5, "resistivity_times_mean_free_path_along_worst_axis_1e-16_ohm_m2": 57.7}, "structure": {"cell": {"a": 7.535, "b": 3.021, "c": 9.043, "beta": 94.59}, "sites": [["Nb", "2m", 0.3055, 0, 0.5713], ["Nb", "2m", 0.2888, 0, 0.1645], ["Co", "2n", 0.4202, 0.5, 0.3709], ["In", "1b", 0, 0.5, 0], ["In", "2n", 0.0307, 0.5, 0.3383], ["In", "2n", 0.3608, 0.5, 0.8695]], "relaxed_in": "r²SCAN", "starting_structure": "a calculated one from the Alexandria database"}, "ground_state": {"method": "r²SCAN", "program": "dft", "energy_above_hull_meV_per_atom": 65, "magnetic_order": "antiferromagnetic"}, "notes_on_the_results": {"notes": ["The plasma frequency is 2.12 eV at 16° from [10−1], 1.77 along b and 1.75 at 5° from [101], with a root mean square of 1.89. On their own k-mesh, these sums have 0.33 states per eV and atom at the Fermi level.", "The resistivity times λ is 35.5 × 10⁻¹⁶ Ω m² at 18° from a, 50.2 along b and 57.7 at 18° from the normal to the ab plane, with a harmonic mean of 45.9."]}, "run_times": {"this_property": ["r²SCAN single point with band energies, 17 runs (22 atoms, 240 k-points, spin-polarised): from 36 s (bands at 55 k-points) to 8.6 min (bands at 320 k-points) on 16 vCPUs, summing to 43 min.", "BoltzTraP2, band interpolation and Boltzmann transport, 5 runs (22 atoms): from 4 s (16 bands, 55 irreducible k-points) to 61 s (18 bands, 2,746 irreducible k-points) on 4 vCPUs (AMD EPYC), summing to 86 s.", "Together these used 12 vCPU-hours."]}}